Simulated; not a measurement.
{"formula": "CoFe2O4", "space_group": "Imma", "property": "relaxed structure and ground state", "method": {"name": "optB88-vdW", "program": "VASP 6.6.1", "in_general": "The crystal is relaxed with density functional theory in VASP, a plane-wave PAW code, using optB88-vdW, a nonlocal van der Waals functional, with spin. DFT starts from a learned potential's guess (PET-MAD or PET-OMat) where that lies near the starting structure, and from the starting structure too where the guess goes far. A few collinear magnetic orders are tried wherever a moment survives, and the relaxation keeps the starting symmetry unless such an order lowers it. All this is at 0 K, for perfectly ordered crystals, without zero-point energy, spin–orbit coupling or a Hubbard U. VASP gives the energies, forces and stresses, and our own optimiser moves the atoms and the cell, with the stress corrected for the finite cutoff.", "caveats": ["This functional's exchange is a GGA's, which makes a magnetic insulator's gap far too narrow, or closes it. In our test rev-vdW-DF2 gave NiCl₂ 1.0 eV, where HSE06 gave 4.2.", "The ground state's runs didn't search the filling of the open d or f shell, so a state of lower energy, perhaps with a gap, may have been missed.", "The real crystal is a cubic spinel that is mostly inverse, with Co and Fe mixed on the octahedral sites. This is an ordered model of the wholly inverse one, in Imma, whose a and b axes lie at 45° to the cube's."]}, "notes": ["This functional's exchange is a GGA's, which makes a magnetic insulator's gap far too narrow, or closes it. In our test rev-vdW-DF2 gave NiCl₂ 1.0 eV, where HSE06 gave 4.2."], "values": {"volume_Å3_per_atom": 10.02, "density_g_per_cm3": 5.55, "formation_energy_eV_per_atom": -1.389, "band_gap_eV": 0.0, "magnetic_order": "ferrimagnetic", "net_spin_moment_μB_per_formula_unit": 0.28, "largest_atomic_spin_moment_μB": 3.33}, "structure": {"cell": {"a": 5.778, "b": 5.892, "c": 8.243}, "sites": [["Co", "4a", 0, 0, 0], ["Fe", "4c", 0.25, 0.25, 0.25], ["Fe", "4e", 0, 0.25, 0.6289], ["O", "8h", 0, 0.0083, 0.2399], ["O", "8i", 0.226, 0.25, 0.0064]], "relaxed_in": "optB88-vdW", "starting_structure": "a guess, made by putting its elements into the structure of NiFe2O4 from the Materials Project", "before_relaxation": {"space_group": "Imma", "cell": {"a": 5.936, "b": 5.939, "c": 8.341}, "sites": [["Co", "4a", 0, 0, 0], ["Fe", "4c", 0.25, 0.25, 0.25], ["Fe", "4e", 0, 0.25, 0.6225], ["O", "8h", 0, 0.0135, 0.2477], ["O", "8i", 0.2404, 0.25, 0.0084]]}}, "notes_on_the_results": {"notes": ["Relaxed CoFe₂O₄: space group Imma, 14 atoms in the primitive cell, 10.02 Å³ per atom, 5.55 g/cm³", "Neighbours: Co has 6 O (4 at 1.97 and 2 at 1.98 Å) [CoO₆ octahedron, angles 83 to 97°]. Fe1 has 6 O (2 at 2.01 and 4 at 2.03 Å) [FeO₆ octahedron, angles 85 to 95°]. Fe2 has 4 O (2 at 1.87 and 2 at 1.94 Å) [FeO₄ tetrahedron]. O1 has 3 Fe (1 at 1.87 and 2 at 2.03 Å) and 1 Co at 1.98 Å. O2 has 2 Fe at 1.94 and 2.01 Å and 2 Co at 1.97 Å. The shortest Fe–Fe distance is 2.89 Å, Co–Fe 2.92 Å and Co–Co 2.95 Å.", "Formation energy: −1.389 eV per atom, from ferromagnetic hcp Co (space group P6_3/mmc), ferromagnetic bcc Fe (space group Im-3m) and O₂ molecules.", "Magnetism: ferrimagnetic, with a net moment of 0.28 μB per formula unit (μ₀M = 0.047 T). Spins are parallel out to 2.89 Å, and opposed in all of the Fe1–Fe2 pairs at 3.43 Å and in none of the Fe2–Fe2 pairs at 3.51 Å. The moments within atomic spheres, whose radii are about 0.4 of each atom's shortest bond and so grow with it, are Co 0.31, Fe1 3.33, Fe2 −3.12 μB.", "This is the lowest state found from 28 collinear starts (one more did not converge). On one structure close to the final one, rougher runs with fewer k-points give the states these energies in meV per Fe, by the share of pairs that are opposed: this order (none of Fe1–Fe1 at 2.89 Å and all of Fe1–Fe2 at 3.43 Å), −361; none of Fe1–Fe1 at 2.89 Å and 2/3 of Fe1–Fe2 at 3.43 Å, −255; half of Fe1–Fe1 at 2.89 Å and 3/4 of Fe1–Fe2 at 3.43 Å, −249; all of Fe1–Fe1 at 2.89 Å and half of Fe1–Fe2 at 3.43 Å, −164; parallel, 0. With each relaxed and with the full k-points, this state lies 52 meV per Fe below parallel spins. The list leaves out further states, from −109 up.", "Band gap (optB88-vdW): none, so it is a metal. The density of states at the Fermi level, averaged over about 0.1 eV, is 0.52 per eV per atom. Its spin polarisation is 5%, in favour of the majority spin."]}, "run_times": {"this_calculation": ["The learned potential PET-OMat, first guess at the structure, which DFT may not use (14 atoms): 10 s on 4 vCPUs (Intel Xeon).", "VASP, optB88-vdW single point, 24 runs (14 atoms): from 1.8 min (3×3×3 k-mesh, spin-polarised, light settings) to 47 min (5×5×5 k-mesh, spin-polarised, light settings) on 16 vCPUs, summing to 4.1 h.", "VASP, optB88-vdW single point, 11 runs (spin-polarised, light settings): from 6.6 min to 99 min (both of those: 28 atoms, 64 k-points) on 32 vCPUs, summing to 7.7 h.", "The learned potential PET-OMat, finite-difference Hessian to precondition DFT's relaxation, 5 runs (14 atoms): 8 to 10 s each on 4 vCPUs, summing to 46 s.", "VASP, optB88-vdW relaxation, 5 runs (14 atoms, spin-polarised): from 22 min (144 k-points, 6 steps) to 90 min (5×5×5 k-mesh, 11 steps) on 16 vCPUs, summing to 4.2 h.", "VASP, optB88-vdW single point, with its SCF unconverged, 2 runs (28 atoms, 64 k-points, spin-polarised, light settings): 2.4 to 2.8 h each on 32 vCPUs (AMD EPYC).", "VASP, check of an input that wasn't run, unfinished: 2 s on 32 vCPUs (AMD EPYC).", "VASP, optB88-vdW single point with band energies (14 atoms, 7×7×7 k-mesh, bands at 153 k-points, spin-polarised): 16 min on 16 vCPUs (AMD EPYC).", "Together these used 551 vCPU-hours."]}}